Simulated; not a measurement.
{"formula": "YIn8", "space_group": "I4/mmm", "property": "Bader charges", "method": {"name": "r²SCAN, with Bader's analysis of the density", "program": "our DFT code", "known_error": "In our tests on over 100 crystals, our DFT code's and VASP's mean charges of an element differed by 0.01 e in the median, and by about 0.3 e at most, in perchlorates, where our DFT code's match a calculation with all the electrons."}, "notes": ["A Bader charge is not an oxidation state: in a salt it's usually smaller, and in an alloy it also counts how the atoms share the space.", "Our own script averages the atoms' charges, and gives any maximum of the density on a bond between two like atoms of a non-metal or metalloid to those atoms.", "Electrons between the atoms, as in an electride, count as an atom's unless the density has a maximum there."], "values": {"mean_charges_e": {"Y": 1.51, "In": -0.19}, "mean_basin_volumes_Å3": {"Y": 18.4, "In": 26.6}}, "structure": {"cell": {"a": 10.042, "c": 4.583}, "sites": [["Y", "2a", 0, 0, 0], ["In", "8h", 0.3301, 0.3301, 0], ["In", "8i", 0.3355, 0, 0]], "relaxed_in": "r²SCAN", "starting_structure": "a calculated one from the Alexandria database"}, "ground_state": {"method": "r²SCAN", "program": "our DFT code", "energy_above_hull_meV_per_atom": 92, "magnetic_order": "none"}, "run_times": {"this_property": ["Our DFT code, r²SCAN single point with Bader charges (9 atoms, 375 k-points): 24 s on 4 vCPUs (Intel Xeon)."]}}